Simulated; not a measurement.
{"formula": "SrCu2Se2", "space_group": "I4/mmm", "property": "Bader charges", "method": {"name": "r²SCAN, with Bader's analysis of the density", "program": "our DFT code", "known_error": "In our tests on over 100 crystals, our DFT code's and VASP's mean charges of an element differed by 0.01 e in the median, and by about 0.3 e at most, in perchlorates, where our DFT code's match a calculation with all the electrons."}, "notes": ["A Bader charge is not an oxidation state: in a salt it's usually smaller, and in an alloy it also counts how the atoms share the space.", "Our own script averages the atoms' charges, and gives any maximum of the density on a bond between two like atoms of a non-metal or metalloid to those atoms.", "The remaining notes are on the crystal's structure and ground state.", "r²SCAN puts Cu's and Ag's filled d levels too high, so such a compound's gap is typically 0.6 to 1.1 eV too narrow, and can close."], "caution": "The crystal's structure or ground state is in some doubt; see the notes after the results.", "structure": {"cell": {"a": 3.912, "c": 13.149}, "sites": [["Sr", "2a", 0, 0, 0], ["Cu", "4d", 0, 0.5, 0.25], ["Se", "4e", 0, 0, 0.3688]], "relaxed_in": "r²SCAN", "starting_structure": "a calculated one from the Open Quantum Materials Database"}, "values": {"mean_charges_e": {"Sr": 1.5, "Cu": 0.36, "Se": -1.1}, "mean_basin_volumes_Å3": {"Sr": 19.2, "Cu": 13.4, "Se": 27.2}}, "ground_state": {"method": "r²SCAN", "program": "our DFT code", "energy_above_hull_meV_per_atom": 87, "magnetic_order": "none"}, "notes_on_the_results": {"notes": ["The remaining notes are on the crystal's structure and ground state.", "Another structure of this formula, one built by analogy in space group Pnma, lies 51 meV per atom below the crystal."]}, "run_times": {"this_property": ["Our DFT code, r²SCAN single point with Bader charges (5 atoms, 400 k-points): 10 s on 4 vCPUs (Intel Xeon)."]}}